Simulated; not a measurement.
{"formula": "Sr2IrPd3Sn4", "space_group": "P-4m2", "property": "surface energy and work function", "of": {"face": "(0 0 1)", "terminations": ["Sr, with Sn at 1.36 Å beneath it as cut", "Pd, with 2 Sn at 1.51 Å beneath it as cut"]}, "method": {"name": "r²SCAN on a slab", "program": "dft", "known_error": "In our r²SCAN tests, work functions were 0.2 eV too low on average and up to 0.7 (37 faces of 16 crystals), and five elements' mean surface energies within 21% of measurement; compounds' are untested."}, "notes": ["The surface stress is rough: in our test on one face of a metal, it went from 0.8 to 1.9 N/m with the mesh and the thickness.", "The cut breaks 19.4 Sr–Pd (3.47 Å), 19.4 Sr–Sn (3.63 Å) and 4.8 Pd–Sn (2.68 Å) bonds per nm², for the two new faces together.", "The slab's two sides differ, so its energy and stress are their means, and any pair of numbers is in the order of the terminations.", "The slab is bare and stoichiometric. A learned potential (PET-OMat) chose its cut and starting positions, from which r²SCAN relaxed it, with its middle held. A reconstruction may have been missed, and no other thickness was tried.", "The values leave out spin–orbit coupling."], "values": {"mean_surface_energy_J_per_m2": 1.03, "work_function_eV": [1.77, 4.42], "mean_tensile_surface_stress_averaged_over_directions_N_per_m": -0.8, "outer_atoms_move_out_from_slab_middle_A": [{"Sr": -0.43}, {"Pd": -0.16}]}, "structure": {"cell": {"a": 4.541, "c": 11.115}, "sites": [["Sr", "2g", 0, 0.5, 0.2455], ["Ir", "1a", 0, 0, 0], ["Pd", "1b", 0.5, 0.5, 0], ["Pd", "2g", 0, 0.5, 0.6357], ["Sn", "1c", 0.5, 0.5, 0.5], ["Sn", "1d", 0, 0, 0.5], ["Sn", "2g", 0, 0.5, 0.8766]], "relaxed_in": "r²SCAN", "starting_structure": "a calculated one from the Alexandria database", "slab": {"atoms": 10, "thickness_A": 11.1, "surface_cell": {"a": 4.54, "b": 4.54, "gamma": 90.0}}}, "ground_state": {"method": "r²SCAN", "program": "dft", "energy_above_hull_meV_per_atom": 18, "magnetic_order": "none"}, "notes_on_the_results": {"notes": ["Another cut of this face gives 0.99 J/m², as the mean of its two sides."]}, "run_times": {"this_property": ["The learned potential PET-OMat, first guess at the structure, which DFT may not use (10 atoms): 13 s on 4 vCPUs (Intel Xeon).", "The learned potential PET-OMat, screening and relaxations of candidate slabs, 3 runs (at most 112 atoms): from 30 s (1 face) to 6.0 min (13 faces) on 16 vCPUs (AMD EPYC), summing to 8.1 min.", "r²SCAN relaxation in a fixed cell, 5 runs (cell with vacuum): from 35 s (10 atoms, 64 k-points, 5 steps) to 4.2 min (60 atoms, 12 k-points, 5 steps) on 16 vCPUs (Intel Xeon), summing to 8.3 min.", "r²SCAN single point, 9 runs: from 18 s (10 atoms, 864 k-points) to 6.8 min (60 atoms, 30 k-points, cell with vacuum) on 16 vCPUs (Intel Xeon), summing to 18 min.", "r²SCAN single point (10 atoms, 144 k-points, cell with vacuum): 91 s on 4 vCPUs (Intel Xeon).", "Together these used 9.4 vCPU-hours.", "These runs were for 5 cuts of its faces together."]}}